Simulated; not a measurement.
{"formula": "C7H7CaNO6", "space_group": "C2/c", "property": "Seebeck coefficient against doping and temperature", "of": {"carriers": "electrons"}, "method": {"name": "Boltzmann equation at a constant relaxation time, on r²SCAN's bands with spin–orbit coupling and without rVV10", "program": "The DFT code and BoltzTraP2 26.3.1", "known_error": "In our only tests with gaps over 1 eV in r²SCAN, on three oxides and TiCoSb, whose gaps reach 2.2 eV, it fell short of all 14 measured coefficients, typically by a third."}, "notes": ["BoltzTraP2 interpolated the bands from 75 k-points that symmetry leaves distinct, and misses further points near the edges by about 2 meV.", "Each mass is that of one parabolic band with as many electrons and the same conductivity or Seebeck coefficient.", "The values without an axis are for grains of all orientations side by side. In so low a symmetry the axes are the conductivity's principal ones, which are found anew at each doping and temperature.", "While one sign of carrier conducts, the coefficient depends on how the relaxation time changes with energy, and not on its length. The second set of values has scattering in proportion to the density of states, which in doped crystals missed measurements by more, nearly always falling short, and sometimes had the wrong sign.", "Doping only moves the Fermi level in the static crystal's bands, which is crude at 10²¹ per cm³. Phonon drag and polarons are left out, and whether the crystal can be so doped or so heated isn't calculated.", "The remaining notes are on the crystal's structure and ground state.", "The gap in r²SCAN+rVV10 is typically 20 to 30% too narrow, by our tests."], "caution": "Some of these results are doubtful; see the notes after them.", "values": {"net_doping_per_cm3": [1e+18, 1e+19, 1e+20, 1e+21], "seebeck_coefficient_microvolt_per_K": {"300 K": [-711, -513, -316, -133], "600 K": [-772, -574, -375, -177], "900 K": [-797, -599, -400, -200]}, "seebeck_coefficient_with_scattering_by_density_of_states_microvolt_per_K": {"300 K": [-652, -454, -261, -95], "600 K": [-746, -548, -351, -163], "900 K": [-795, -596, -398, -206]}, "seebeck_coefficient_by_axis_microvolt_per_K": {"best conducting": {"300 K": [-731, -533, -336, -151], "600 K": [-788, -590, -391, -192], "900 K": [-811, -612, -414, -213]}, "second": {"300 K": [-696, -498, -300, -109], "600 K": [-748, -550, -351, -150], "900 K": [-772, -574, -375, -173]}, "third": {"300 K": [-686, -488, -292, -112], "600 K": [-753, -554, -356, -159], "900 K": [-778, -580, -381, -181]}}, "conductivity_over_relaxation_time_1e18_per_ohm_m_s": {"300 K": [0.0054, 0.053, 0.52, 4.5], "600 K": [0.0037, 0.037, 0.37, 3.3], "900 K": [0.0029, 0.029, 0.28, 2.6]}, "conductivity_over_relaxation_time_by_axis_1e18_per_ohm_m_s": {"best conducting": {"300 K": [0.008, 0.08, 0.79, 7.5], "600 K": [0.0065, 0.065, 0.64, 6.1], "900 K": [0.0053, 0.053, 0.53, 5.0]}, "second": {"300 K": [0.0041, 0.041, 0.4, 3.2], "600 K": [0.0024, 0.024, 0.24, 2.0], "900 K": [0.0017, 0.017, 0.16, 1.4]}, "third": {"300 K": [0.004, 0.04, 0.38, 2.8], "600 K": [0.0023, 0.023, 0.23, 1.9], "900 K": [0.0016, 0.016, 0.16, 1.4]}}, "fermi_level_above_the_conduction_band_bottom_eV": {"300 K": [-0.15, -0.1, -0.03, 0.04], "600 K": [-0.37, -0.25, -0.13, 0.0], "900 K": [-0.59, -0.42, -0.23, -0.04]}, "conductivity_mass_in_electron_masses": {"300 K": [5.3, 5.3, 5.4, 6.3], "600 K": [7.5, 7.5, 7.6, 8.5], "900 K": [9.8, 9.8, 9.9, 11]}, "seebeck_mass_in_electron_masses": {"300 K": [5.4, 5.4, 5.4, 5.2], "600 K": [4.3, 4.3, 4.3, 3.9], "900 K": [3.5, 3.5, 3.5, 3.2]}, "highest_power_factor_over_relaxation_time_1e10_W_per_m_K2_s": {"300 K": 8.4, "600 K": 10, "900 K": 10}, "doping_at_that_power_factor_per_cm3": {"300 K": 6e+20, "600 K": 9e+20, "900 K": 1e+21}, "seebeck_coefficient_at_that_power_factor_microvolt_per_K": {"300 K": -170, "600 K": -190, "900 K": -200}, "gap_of_these_bands_eV": 3.89}, "structure": {"cell": {"a": 10.224, "b": 12.604, "c": 7.235, "beta": 107.01}, "sites": [["Ca", "4e", 0, 0.1556, 0.25], ["C", "4e", 0, 0.5749, 0.25], ["C", "8f", 0.1075, 0.4084, 0.2322], ["C", "8f", 0.1146, 0.4813, 0.7382], ["C", "8f", 0.2446, 0.4286, 0.7324], ["O", "8f", 0.0657, 0.1745, 0.5824], ["O", "8f", 0.1553, 0.0128, 0.2698], ["O", "8f", 0.248, 0.1713, 0.2683], ["N", "4e", 0, 0.3537, 0.25], ["H", "4e", 0, 0.661, 0.25], ["H", "8f", 0.0951, 0.1115, 0.6629], ["H", "8f", 0.1281, 0.2321, 0.6432], ["H", "8f", 0.1913, 0.3622, 0.2118]], "relaxed_in": "r²SCAN+rVV10", "starting_structure": "a measured one from the Crystallography Open Database"}, "ground_state": {"method": "r²SCAN+rVV10", "program": "dft", "energy_above_hull_meV_per_atom": 149, "magnetic_order": "none"}, "notes_on_the_results": {"notes": ["The electrons are so heavy that they may hop rather than move in bands, which the calculation assumes.", "The bands have a gap of 3.89 eV, against a gap of 3.89 eV without spin–orbit coupling.", "Within 0.3 eV of their bottom, the conduction bands have minima at a point near k = (0.71, 0, −0.53) (2 valleys) and at the zone-boundary point k = (0, 1, 0) (one valley, 0.17 eV higher). Here k is in the reciprocal axes of the conventional cell. Valleys with a barrier of under 15 meV between them count as one.", "The highest power factor is sought among the dopings of 10¹⁷ to 10²¹ per cm³ that give the coefficient the carriers' own sign, and leave the Fermi level within 0.5 eV of the gap. At 900 K it is still rising at one of those limits.", "The remaining notes are on the crystal's structure and ground state.", "Its volume ends 5% smaller than in the measured structure from which it began. The calculation leaves out thermal and zero-point expansion.", "The crystal's relaxation began in space group Cc with 44 atoms in the primitive cell, and ended within 0.03 Å of the higher symmetry of space group C2/c."]}, "run_times": {"this_property": ["r²SCAN single point (44 atoms, 24 k-points): 23 s on 4 vCPUs (AMD EPYC).", "r²SCAN single point (44 atoms, 96 k-points): 23 s on 16 vCPUs (AMD EPYC).", "r²SCAN single point with band energies, 3 runs (44 atoms, 24 k-points): from 12 s (bands at 10 k-points) to 27 s (bands at 61 k-points) on 16 vCPUs (AMD EPYC), summing to 58 s.", "r²SCAN+SOC single point with band energies, 2 runs (44 atoms, 24 k-points): 97 s (bands at 33 k-points) and 2.1 min (bands at 78 k-points) on 16 vCPUs (Intel Xeon).", "BoltzTraP2, band interpolation and Boltzmann transport (44 atoms, 22 bands, 75 irreducible k-points): 6 s on 4 vCPUs (AMD EPYC).", "BoltzTraP2, band interpolation and search for valleys (44 atoms, 22 bands, 75 irreducible k-points): 2 s on 4 vCPUs (AMD EPYC).", "Together these used 83 vCPU-minutes."]}}